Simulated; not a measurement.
{"formula": "La3Pt2", "space_group": "R-3m", "property": "electric field gradients and quadrupole couplings", "method": {"name": "r²SCAN+rVV10", "program": "dft", "known_error": "These runs use the DFT code's usual PAW data, as the ground state did."}, "notes": ["The gradients are for atoms at rest. Vzz is the tensor's principal value of largest size. A coupling is the size of eQVzz/h, for the isotope's tabulated quadrupole moment Q (Stone, IAEA, INDC(NDS)-0833, 2021). A site's number counts its element's sites in the structure's order.", "Spin–orbit coupling is left out, which can move the gradients at and beside Pt. In our tests it moved some heavy elements' by next to nothing, and Bi's in Bi₂Se₃ by over half.", "We haven't compared a gradient at Pt with measurement, so the known error doesn't cover it.", "The gradients are those of the magnetic state, whose order, uneven filling of the orbitals or slight distortion can give a site a gradient or an asymmetry that the structure's symmetry forbids. Where it makes a site's atoms differ, the largest is given. An NQR line leaves out the hyperfine field of that order, which would split it."], "caution": "Some of these results are doubtful; see the notes after them.", "structure": {"cell": {"a": 4.235, "c": 30.408}, "sites": [["La", "3a", 0, 0, 0], ["La", "6c", 0, 0, 0.2242], ["Pt", "6c", 0, 0, 0.3916]], "relaxed_in": "r²SCAN+rVV10", "starting_structure": "a calculated one from the Alexandria database"}, "values": {"sites": {"La1": {"Vzz_1e21_V_per_m2": -1.56, "asymmetry": 0.0, "isotope": "139La", "quadrupole_coupling_size_MHz": 7.79, "highest_NQR_line_MHz": 1.67}, "La2": {"Vzz_1e21_V_per_m2": 2.1, "asymmetry": 0.0, "isotope": "139La", "quadrupole_coupling_size_MHz": 10.5, "highest_NQR_line_MHz": 2.25}, "Pt": {"Vzz_1e21_V_per_m2": -0.94, "asymmetry": 0.0, "Vzz_axis": "along c"}}}, "ground_state": {"method": "r²SCAN+rVV10", "program": "dft", "energy_above_hull_meV_per_atom": 93, "magnetic_order": "ferromagnetic", "kind_of_order_is_decided_in_this_method": false}, "notes_on_the_results": {"notes": ["The gradient at Pt is what is left of large parts that cancel.", "At La1 and La2, a coarser mesh of k-points may change the gradient by up to a quarter, or by 0.04 × 10²¹ V/m² where it is small.", "The remaining notes are on the crystal's structure and ground state.", "Another structure of this formula, one from the Materials Project in space group R-3, lies 86 meV per atom below the crystal.", "The magnetic order is undecided, since a rougher run with opposed spins, which are slight within the atomic spheres, ended near or below parallel spins and wasn't followed up. DFT often gives a metal weak moments that the real one lacks, so this one's may not be real."]}, "run_times": {"this_property": ["r²SCAN+rVV10 single point with electric field gradients (5 atoms, 3,267 k-points, spin-polarised): 1.9 min on 16 vCPUs (Intel Xeon).", "r²SCAN+rVV10 single point with electric field gradients on a coarser k-mesh as a check (5 atoms, 1,350 k-points, spin-polarised): 3.8 min on 4 vCPUs (Intel Xeon).", "Together these used 45 vCPU-minutes."]}}